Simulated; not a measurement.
{"formula": "ThHg2", "space_group": "P6_3/mmc", "property": "electron–phonon coupling and superconductivity", "method": {"name": "Harmonic phonons and their coupling to the electrons by linear response in PBEsol, with spin–orbit coupling, and then the isotropic Eliashberg equations, with an assumed μ* of 0.13, the conventional value (arXiv:cond-mat/9604124), which we take at the phonons' root mean square energy", "program": "dft", "known_error": "In our tests on 11 heavy superconductors it gave 0.4 to 3.4 times the measured transition temperatures, and typically 0.8 times."}, "notes": ["The mesh of phonons stands for a supercell 14 Å wide. The electrons' smearing of 0.4 eV, with which the phonons were calculated, can hide a weak charge-density wave. For the sums over the Fermi surface, the phonons and their coupling were interpolated onto a much denser mesh.", "A transition temperature of zero means that none was found down to 0.1 K.", "It's in PBEsol since we don't run r²SCAN's linear response with spin–orbit coupling."], "caution": "Some of these results are doubtful; see the notes after them.", "structure": {"cell": {"a": 4.859, "c": 7.588}, "sites": [["Th", "2b", 0, 0, 0.25], ["Hg", "4f", "1/3", "2/3", 0.044]], "relaxed_in": "r²SCAN", "starting_structure": "a measured one from the Crystallography Open Database"}, "values": {"electron_phonon_coupling_lambda": 0.27, "lambda_by_the_element_that_moves": {"Th": 0.1, "Hg": 0.17}, "three_lowest_branches_share_of_lambda_percent": 25, "most_strongly_coupled_share_of_the_zone_that_gives_half_of_lambda_percent": 22, "superconducting_temperature_K": 0.0, "superconducting_temperature_at_other_mu_star_K": {"0.10": 0, "0.16": 0}, "superconducting_temperature_anisotropic_K": 0.0, "sommerfeld_coefficient_with_phonon_enhancement_mJ_per_K2_per_mol_of_formula_units": 3.7, "states_of_both_spins_at_fermi_level_per_eV_per_atom": 0.41, "plasma_energy_eV": 2.0, "root_mean_square_fermi_speed_1e6_m_per_s": 0.31, "coupling_weighted_logarithmic_mean_phonon_energy_meV": 7.7, "coupling_weighted_root_mean_square_phonon_energy_meV": 9.1, "lambda_times_mean_square_phonon_energy_meV2": 23, "phonon_energy_below_which_half_of_lambda_lies_meV": 8.0, "highest_phonon_energy_meV": 17}, "ground_state": {"method": "r²SCAN", "program": "dft", "energy_above_hull_meV_per_atom": 0, "magnetic_order": "none"}, "notes_on_the_results": {"notes": ["The values aren't for the structure given, but for the one to which it relaxes again in PBEsol without spin–orbit coupling, where its volume is 3.7% smaller and its cell's proportions change by 2%.", "With an eighth of the points on the mesh for the Fermi surface, λ comes out 2% higher. The full mesh's density of states is within 3% of the converged one. The phonons' own mesh wasn't refined. At q = (0.5, 0, 0) and q = (0.5, 0, 0.5) in the reciprocal axes of the cell that is given, where a distortion would double the primitive cell, the phonons are merely interpolated, so an instability there could be missed.", "The remaining notes are on the crystal's structure and ground state.", "Only estimates put some other structures of this formula higher, so one may still be lower. They rest on stored DFT results in the DFT code's r²SCAN."]}, "run_times": {"this_property": ["PBEsol single point, 2 runs (6 atoms): 9 s (75 k-points) and 13 s (700 k-points) on 4 vCPUs (Intel Xeon).", "PBEsol relaxation (6 atoms, 320 k-points, 6 steps): 17 s on 4 vCPUs (Intel Xeon).", "PBEsol+SOC DFPT electron–phonon coupling with its ground state, Boltzmann resistivity and Eliashberg equations (6 atoms, 144 k-points, 18-point q-mesh, 3,888-point fine k- and q-mesh): 23 min on 60 vCPUs (Intel Xeon).", "Together these used 23 vCPU-hours."]}}